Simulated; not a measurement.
{"formula": "LaMgCuSi2", "space_group": "I-4m2", "property": "Bader charges", "method": {"name": "r²SCAN, with Bader's analysis of the density", "program": "our DFT code", "known_error": "In our tests on over 100 crystals, our DFT code's and VASP's mean charges of an element differed by 0.01 e in the median, and by about 0.3 e at most, in perchlorates, where our DFT code's match a calculation with all the electrons."}, "notes": ["A Bader charge is not an oxidation state: in a salt it's usually smaller, and in an alloy it also counts how the atoms share the space.", "Our own script averages the atoms' charges, and gives any maximum of the density on a bond between two like atoms of a non-metal or metalloid to those atoms.", "Electrons between the atoms, as in an electride, count as an atom's unless the density has a maximum there."], "structure": {"cell": {"a": 4.249, "c": 10.572}, "sites": [["La", "2a", 0, 0, 0], ["Mg", "2c", 0, 0.5, 0.25], ["Cu", "2d", 0, 0.5, 0.75], ["Si", "4e", 0, 0, 0.3872]], "relaxed_in": "r²SCAN", "starting_structure": "a calculated one from the Open Quantum Materials Database"}, "values": {"mean_charges_e": {"La": 1.46, "Mg": 1.56, "Cu": -0.38, "Si": -1.32}, "mean_basin_volumes_Å3": {"La": 22.3, "Mg": 5.8, "Cu": 17.3, "Si": 25.0}}, "ground_state": {"method": "r²SCAN", "program": "our DFT code", "energy_above_hull_meV_per_atom": 65, "magnetic_order": "none"}, "run_times": {"this_property": ["Our DFT code, r²SCAN single point with Bader charges (5 atoms, 864 k-points): 10 s on 4 vCPUs (AMD EPYC)."]}}